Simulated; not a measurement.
{"formula": "Sc3.75As0.25C3", "space_group": "I-43d", "property": "random alloy", "of": {"alloy": "(Sc1-xAsx)4C3", "x": 0.062}, "method": {"name": "r²SCAN on a special quasirandom cell of 112 atoms, at 0 K and without the entropy of mixing; the gap is HSE06's without spin–orbit coupling, self-consistent on one k-point, plus what a dense mesh adds in the end members, and with degenerate band edges averaged", "program": "The DFT code, and icet 4.0 for the arrangement", "known_error": "In our tests on 150 semiconductors to which it gave 1 to 4 eV, HSE06 missed the measured gap by 0.3 eV on average, and was up to about 1 eV too narrow in ionic ones."}, "notes": ["A point with no name holds a band edge of an end member, and in the alloy may lie on a valley's slope.", "In our tests two codes' mixing energies differed by up to 1.3 meV per atom, which here would be 0.04 eV in the interaction parameter.", "The cell holds only 4 As atoms, so it is a rough stand-in for a random alloy.", "The distances are means over each shared site's 3 nearest atoms.", "Coordinates of k are in the reciprocal axes of the conventional cell."], "values": {"band_gap_eV": 1.18, "band_gap_with_spin_orbit_eV": 1.18, "gap_type": "direct", "valence_top_at": "Γ", "conduction_bottom_at": "Γ", "gaps_to_the_conduction_edge_at_other_points_eV": {"near k = (0.44, 0.02, 0)": 1.34, "near k = (0.31, 0.14, 0)": 1.4, "near k = (0.74, 0.26, 0.26)": 1.4, "near k = (0.92, 0.08, 0.08)": 1.42}, "bowing_at_this_x_eV": null, "end_members_gaps_in_this_structure_eV": {"Sc4C3": 1.01}, "mixing_energy_meV_per_atom": -13.7, "interaction_parameter_eV_per_shared_site": -0.408, "formation_energy_eV_per_atom": -0.541, "density_g_per_cm3": 3.98, "volume_Å3_per_atom": 13.32, "volume_above_vegards_law_percent": -0.5, "mean_nearest_neighbour_distances_Å": {"Sc–C": 2.26, "As–C": 2.03}}, "structure": {"cell": {"a": 7.199}, "sites": [[{"Sc": 0.938, "As": 0.062}, "16c", 0.0474, 0.0474, 0.0474], ["C", "12a", 0.375, 0, 0.25]], "relaxed_in": "r²SCAN", "starting_structure": "one between the relaxed Sc4C3 and C3As4, both begun in the structure of Sc4C3, which is a calculated one from the Materials Project"}, "ground_state": {"method": "r²SCAN", "program": "dft", "energy_above_hull_meV_per_atom": 155}, "notes_on_the_results": {"notes": ["The bowing has no value, since the end members' structures differ too much.", "C3As4 keeps this space group, but differs much from Sc4C3 in its atoms' places or its cell's shape, and the mixing energy and Vegard's law are taken from that form.", "Among measured and predicted phases the hull is of Sc4C3 (I-43d), Sc15C19 (P4/mnc) and Sc4C2As (Cmcm), and lies 169 meV per atom below those end members.", "The structure is the supercell's average, in Sc4C3's symmetry, and the atoms lie up to 0.36 Å from its sites. A learned potential took the relaxation's first steps, and DFT finished it.", "The formation energy is relative to hcp Sc (ferromagnetic in r²SCAN, unlike the real metal; the moments lower that metal by about 40 meV per Sc atom), black As (not its usual form) and graphite."]}, "run_times": {"this_property": ["r²SCAN single point, 2 runs (14 atoms): 6 s (6×6×6 k-mesh) and 17 s (4×4×4 k-mesh, spin-polarised) on 4 vCPUs (AMD EPYC).", "r²SCAN relaxation (14 atoms, 5×5×5 k-mesh, 5 steps): 16 s on 4 vCPUs (AMD EPYC).", "r²SCAN single point with band energies, 3 runs (14 atoms, 5×5×5 k-mesh): from 4 s (bands at 2 k-points) to 20 s (bands at 47 k-points) on 4 vCPUs (AMD EPYC), summing to 33 s.", "The learned potential PET-MAD, first guess at the structure, which DFT may not use (14 atoms): 12 s on 4 vCPUs (AMD EPYC).", "r²SCAN single point, 7 runs (14 atoms): from 10 s (5×5×5 k-mesh, spin-polarised) to 23 s (6×6×6 k-mesh, spin-polarised, light settings) on 4 vCPUs (Intel Xeon), summing to 97 s.", "r²SCAN relaxation, 3 runs (14 atoms): from 11 s (5×5×5 k-mesh, 2 steps) to 23 s (6×6×6 k-mesh, 10 steps) on 4 vCPUs (Intel Xeon), summing to 50 s.", "r²SCAN relaxation (112 atoms, 2×2×2 k-mesh, 7 steps): 2.4 min on 16 vCPUs (Intel Xeon).", "r²SCAN single point with band energies, 5 runs (14 atoms): from 8 s (2×2×2 k-mesh, bands at 6 k-points) to 43 s (6×6×6 k-mesh, bands at 68 k-points) on 4 vCPUs (Intel Xeon), summing to 2.0 min.", "r²SCAN single point with band energies, 3 runs: from 17 s (14 atoms, 6×6×6 k-mesh, bands at 147 k-points) to 4.7 min (112 atoms, 1 k-point, bands at 41 k-points) on 16 vCPUs (Intel Xeon), summing to 5.4 min.", "The learned potential PET-MAD, relaxations of the shaken end members, with the choice of their supercell (112 atoms): 61 s on 4 vCPUs (AMD EPYC).", "HSE06 single point with band energies, 3 runs (14 atoms, bands at 6 k-points): from 30 s (2×2×2 k-mesh) to 70 s (5×5×5 k-mesh) on 16 vCPUs (Intel Xeon), summing to 2.5 min.", "icet and the learned potential PET-MAD, search for a special quasirandom structure, and its relaxation to start DFT from (112 atoms): 81 s on 4 vCPUs (AMD EPYC).", "r²SCAN+SOC single point with band energies (14 atoms, 2×2×2 k-mesh, bands at 6 k-points): 23 s on 4 vCPUs (Intel Xeon).", "r²SCAN+SOC single point with band energies (112 atoms, 1 k-point, bands at 1 k-point): 3.4 min on 16 vCPUs (Intel Xeon).", "HSE06 single point with unfolded bands (112 atoms, 1 k-point, bands at 5 k-points): 33 min on 16 vCPUs (Intel Xeon).", "Together these used 13 vCPU-hours.", "Its runs, timed or not, include those on its pure end members."]}}